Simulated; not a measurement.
{"material": "amorphous Ga₀.₈Sc₀.₂O₁.₀₉N₀.₂₇ on GaN", "family": "amorphous insulators on GaN and silicon carbide", "design": {"channel": "GaN", "host": "Ga", "guest": "Sc", "share": 0.2, "nitrogen": 0.2}, "what": "one cell of amorphous Ga₀.₈Sc₀.₂O₁.₀₉N₀.₂₇", "formula": "Ga42Sc10N14O57", "method": "Quenched from the melt with the learned potential PET-MAD, which also gave the vibrations, and relaxed with its cell in r²SCAN (our DFT code). The gap with vibrations is from one snapshot, so its difference from the gap at rest is noisy. A gap is at Γ. It passes over one filled level for every 20 anions, and up to as many empty ones that are spread over fewer than ten atoms. The optical permittivity is from r²SCAN in VASP.", "check_against_measurements": {"summary": "Barriers for holes were compared with 18 photoemission values from three groups, mostly of simple oxides on GaN. A change of insulator within one group's values was 0.63 eV off, against 1.03 eV for predicting no change, but among the metal oxides alone it was hardly better than predicting no change. Barriers for electrons failed the same check (1.6 eV off, no better than no change), and oxynitrides, the interface's own dipole and the other properties are unchecked.", "properties": {"barrier for holes": {"bar": "missed, with an error in a change of 0.63 eV, where 0.5 was allowed and predicting no change gives 1.03", "least_change_taken_as_resolved": "0.65 eV"}}, "failed": {"barrier for electrons": "an error in a change of 1.63 eV, against a bar of 0.50 and 1.60 for predicting no change"}}, "known_limit": "Against 12 measured cases on GaN and SiC, ten of this method's conduction edges were within about 0.8 eV, as often high as low. MgO's was about 3 eV too low, and that of an oxide of Al and Ti 1.5 eV too high. So a change in the barrier for electrons between insulators was no better than predicting none.", "caveats": ["By our own rule, a cell is partly crystallised if its cations' strongest Bragg peak is over half a perfect crystal's. Glassy ones have 0.15 to 0.4 of it, and some lie between.", "The hybrid's gaps of these glasses can miss those of real films by about 2 eV either way. Silica's is 9.9 eV against a measured 8.9 (Afanas'ev and Stesmans, 2000), and MgO's barriers on GaN are 2.3 eV for holes and 0.1 for electrons, against a measured 1.2 and 2.8 (Supardan and colleagues, 2019)."], "quench_ps": 14.7, "partly_crystallised": false, "density_g_cm3": 4.724, "optical_permittivity_zz": 3.88, "gap_ev": {"r2scan": 2.484, "hse06": 3.482, "dielectric_dependent_pbe0": 4.282, "dielectric_dependent_pbe0_with_vibrations": 4.036}, "cations": {"Ga": {"anions_around": 4.214, "median_bond_angstrom": 1.896}, "Sc": {"anions_around": 5.6, "median_bond_angstrom": 2.095}}, "largest_force_left_ev_angstrom": 0.036, "structure_from_learned_potential": {"lattice_angstrom": [[11.638, 0.0, 0.0], [0.0, 11.638, 0.0], [0.0, 0.0, 11.638]], "sites_fractional": [["Ga", 0.6292, 0.713, 0.3193], ["O", 0.725, 0.7716, 0.4302], ["O", 0.9469, 0.9633, 0.9798], ["O", 0.7932, 0.1599, 0.0739], ["Ga", 0.7687, 0.5748, 0.4618], ["Ga", 0.1183, 0.2779, 0.8651], ["O", 0.5176, 0.5172, 0.1375], ["Sc", 0.7988, 0.8149, 0.589], ["Ga", 0.6352, 0.1481, 0.3967], ["Ga", 0.6953, 0.8213, 0.103], ["Ga", 0.3981, 0.7846, 0.1785], ["O", 0.1207, 0.5174, 0.3001], ["O", 0.8107, 0.772, 0.9802], ["O", 0.8624, 0.4004, 0.7222], ["Sc", 0.1727, 0.1247, 0.6077], ["Ga", 0.3574, 0.3497, 0.8081], ["Ga", 0.7339, 0.073, 0.1994], ["O", 0.1489, 0.823, 0.3233], ["Ga", 0.9852, 0.4588, 0.9816], ["Ga", 0.8498, 0.3073, 0.5989], ["N", 0.0391, 0.1568, 0.9322], ["Ga", 0.1278, 0.3789, 0.2219], ["O", 0.7092, 0.2404, 0.6428], ["O", 0.3203, 0.6531, 0.2207], ["O", 0.3788, 0.1758, 0.1503], ["O", 0.6523, 0.3058, 0.391], ["O", 0.9543, 0.8414, 0.4787], ["Sc", 0.9982, 0.481, 0.4135], ["O", 0.0793, 0.6509, 0.7352], ["O", 0.1728, 0.2409, 0.2898], ["Sc", 0.128, 0.6808, 0.2175], ["O", 0.6752, 0.81, 0.7135], ["O", 0.944, 0.1886, 0.555], ["Ga", 0.3366, 0.7384, 0.5344], ["O", 0.1795, 0.8033, 0.1003], ["O", 0.9016, 0.8542, 0.7293], ["O", 0.4292, 0.0585, 0.9228], ["N", 0.1799, 0.8781, 0.8509], ["O", 0.2657, 0.4346, 0.1408], ["Ga", 0.2884, 0.9094, 0.7213], ["Ga", 0.3823, 0.5052, 0.228], ["N", 0.7415, 0.681, 0.185], ["N", 0.6331, 0.5543, 0.3648], ["Ga", 0.8812, 0.1212, 0.9439], ["Ga", 0.5511, 0.4437, 0.9855], ["Ga", 0.4485, 0.0958, 0.7656], ["Sc", 0.0118, 0.1519, 0.3689], ["Ga", 0.7786, 0.4481, 0.8595], ["Ga", 0.6769, 0.5314, 0.1835], ["Ga", 0.486, 0.9044, 0.9218], ["O", 0.0512, 0.4697, 0.5764], ["O", 0.4681, 0.2572, 0.7495], ["O", 0.4029, 0.442, 0.9307], ["N", 0.0404, 0.0396, 0.2123], ["O", 0.7689, 0.3962, 0.2052], ["Ga", 0.5223, 0.8032, 0.6796], ["O", 0.5212, 0.4241, 0.5731], ["O", 0.8958, 0.5556, 0.8731], ["Ga", 0.7513, 0.3188, 0.0677], ["Ga", 0.8793, 0.6758, 0.0842], ["O", 0.0544, 0.3184, 0.0984], ["N", 0.7861, 0.9234, 0.1997], ["O", 0.1104, 0.0444, 0.4627], ["O", 0.5861, 0.3001, 0.0589], ["Ga", 0.593, 0.336, 0.6898], ["Ga", 0.2578, 0.4816, 0.9949], ["O", 0.6317, 0.8989, 0.9778], ["Ga", 0.2558, 0.7857, 0.9595], ["Ga", 0.3266, 0.1364, 0.0077], ["N", 0.1274, 0.4377, 0.8991], ["O", 0.4481, 0.6674, 0.643], ["O", 0.7021, 0.4891, 0.0142], ["O", 0.9713, 0.3235, 0.3352], ["Sc", 0.8719, 0.7846, 0.3334], ["O", 0.9005, 0.6145, 0.3726], ["Ga", 0.1748, 0.3807, 0.6132], ["O", 0.8631, 0.3422, 0.9551], ["Ga", 0.4225, 0.0206, 0.521], ["Ga", 0.4295, 0.0521, 0.2497], ["N", 0.2888, 0.46, 0.7044], ["Sc", 0.9139, 0.0487, 0.6688], ["Sc", 0.9367, 0.5553, 0.6986], ["O", 0.5469, 0.8072, 0.2258], ["O", 0.9967, 0.571, 0.0932], ["Ga", 0.8071, 0.3201, 0.3399], ["O", 0.8286, 0.4161, 0.4774], ["Ga", 0.5485, 0.4223, 0.413], ["Ga", 0.3989, 0.5265, 0.599], ["O", 0.8178, 0.6309, 0.6021], ["Ga", 0.9356, 0.9325, 0.1362], ["N", 0.5608, 0.0951, 0.5197], ["Ga", 0.6642, 0.0778, 0.6364], ["O", 0.3612, 0.1007, 0.3871], ["O", 0.1271, 0.2616, 0.7091], ["O", 0.0762, 0.0138, 0.7073], ["O", 0.3311, 0.5914, 0.4704], ["Ga", 0.5086, 0.2647, 0.1933], ["O", 0.2393, 0.2756, 0.5152], ["O", 0.7833, 0.9913, 0.5791], ["Ga", 0.0953, 0.0022, 0.909], ["O", 0.3381, 0.9287, 0.2254], ["O", 0.2, 0.0502, 0.0497], ["O", 0.803, 0.153, 0.3319], ["N", 0.427, 0.3633, 0.3124], ["Ga", 0.3078, 0.2541, 0.3736], ["O", 0.4009, 0.81, 0.0228], ["O", 0.8197, 0.0637, 0.8133], ["N", 0.4198, 0.8499, 0.7893], ["Ga", 0.1769, 0.9362, 0.1979], ["O", 0.4505, 0.8587, 0.5264], ["O", 0.2764, 0.2442, 0.9004], ["Ga", 0.1876, 0.5589, 0.7954], ["O", 0.6261, 0.4222, 0.8202], ["Sc", 0.7693, 0.8822, 0.8513], ["O", 0.9698, 0.777, 0.1829], ["Ga", 0.1108, 0.8824, 0.4659], ["O", 0.592, 0.0353, 0.7655], ["Sc", 0.0708, 0.8221, 0.717], ["Ga", 0.0766, 0.1589, 0.0999], ["N", 0.2074, 0.8254, 0.59], ["O", 0.2515, 0.6287, 0.9269], ["N", 0.5798, 0.1177, 0.2438], ["N", 0.3318, 0.0569, 0.6571]]}, "structure_after_r2scan": {"lattice_angstrom": [[11.686, 0.135, -0.007], [0.135, 11.487, 0.193], [-0.007, 0.193, 11.752]], "sites_fractional": [["Ga", 0.6338, 0.7147, 0.3166], ["O", 0.725, 0.7761, 0.4272], ["O", 0.9572, 0.9628, 0.9882], ["O", 0.7952, 0.1577, 0.0741], ["Ga", 0.7663, 0.5712, 0.4619], ["Ga", 0.119, 0.2781, 0.861], ["O", 0.516, 0.5174, 0.133], ["Sc", 0.7962, 0.8146, 0.5876], ["Ga", 0.6366, 0.1457, 0.3993], ["Ga", 0.6998, 0.824, 0.1011], ["Ga", 0.4024, 0.7851, 0.179], ["O", 0.1186, 0.5185, 0.3006], ["O", 0.8172, 0.777, 0.9828], ["O", 0.8614, 0.399, 0.7203], ["Sc", 0.1646, 0.128, 0.6047], ["Ga", 0.3592, 0.348, 0.8096], ["Ga", 0.7368, 0.0733, 0.2029], ["O", 0.1544, 0.8259, 0.3286], ["Ga", 0.9818, 0.4577, 0.9759], ["Ga", 0.8504, 0.3058, 0.6005], ["N", 0.0388, 0.158, 0.9307], ["Ga", 0.122, 0.3832, 0.2191], ["O", 0.7111, 0.2392, 0.6459], ["O", 0.3246, 0.6544, 0.2255], ["O", 0.3835, 0.1764, 0.1488], ["O", 0.6554, 0.3045, 0.3922], ["O", 0.9556, 0.8429, 0.4781], ["Sc", 0.9974, 0.4785, 0.4142], ["O", 0.076, 0.6522, 0.7332], ["O", 0.1733, 0.243, 0.2885], ["Sc", 0.1391, 0.6855, 0.2289], ["O", 0.6747, 0.8056, 0.7124], ["O", 0.9474, 0.1876, 0.5585], ["Ga", 0.337, 0.7427, 0.5384], ["O", 0.1796, 0.8066, 0.1035], ["O", 0.8982, 0.8539, 0.726], ["O", 0.4266, 0.0536, 0.9232], ["N", 0.1804, 0.8801, 0.8531], ["O", 0.2609, 0.4406, 0.141], ["Ga", 0.2861, 0.9104, 0.7223], ["Ga", 0.3827, 0.5029, 0.2227], ["N", 0.7405, 0.6795, 0.1829], ["N", 0.633, 0.5544, 0.365], ["Ga", 0.8826, 0.1183, 0.9448], ["Ga", 0.5491, 0.4444, 0.9828], ["Ga", 0.4473, 0.0902, 0.766], ["Sc", 0.0164, 0.1514, 0.3608], ["Ga", 0.776, 0.4485, 0.8546], ["Ga", 0.674, 0.5322, 0.1764], ["Ga", 0.4825, 0.897, 0.9226], ["O", 0.0512, 0.4728, 0.5757], ["O", 0.47, 0.2543, 0.7524], ["O", 0.4009, 0.4378, 0.9317], ["N", 0.0413, 0.0411, 0.2115], ["O", 0.7646, 0.3937, 0.202], ["Ga", 0.522, 0.8011, 0.6794], ["O", 0.5209, 0.4219, 0.5713], ["O", 0.892, 0.555, 0.8651], ["Ga", 0.751, 0.3187, 0.0659], ["Ga", 0.8825, 0.6758, 0.0909], ["O", 0.0543, 0.3207, 0.0965], ["N", 0.7895, 0.9213, 0.1989], ["O", 0.1138, 0.0465, 0.4588], ["O", 0.5871, 0.299, 0.0599], ["Ga", 0.5928, 0.3342, 0.6915], ["Ga", 0.2535, 0.4768, 0.9924], ["O", 0.6286, 0.8931, 0.9747], ["Ga", 0.2527, 0.7823, 0.9639], ["Ga", 0.3308, 0.1361, 0.01], ["N", 0.1252, 0.438, 0.8962], ["O", 0.4485, 0.6656, 0.647], ["O", 0.698, 0.4913, 0.0084], ["O", 0.9704, 0.3258, 0.3299], ["Sc", 0.8739, 0.7868, 0.3375], ["O", 0.8972, 0.6138, 0.3749], ["Ga", 0.1791, 0.3848, 0.612], ["O", 0.8609, 0.3406, 0.9528], ["Ga", 0.4199, 0.026, 0.5242], ["Ga", 0.4327, 0.0505, 0.2533], ["N", 0.2893, 0.4607, 0.7046], ["Sc", 0.9085, 0.0464, 0.6707], ["Sc", 0.9371, 0.5547, 0.6956], ["O", 0.5482, 0.8126, 0.2248], ["O", 0.9913, 0.5618, 0.0894], ["Ga", 0.8073, 0.3194, 0.3387], ["O", 0.8303, 0.4124, 0.4756], ["Ga", 0.5486, 0.4216, 0.4121], ["Ga", 0.4, 0.5264, 0.6002], ["O", 0.8148, 0.6289, 0.5987], ["Ga", 0.9401, 0.9306, 0.141], ["N", 0.5553, 0.1039, 0.5228], ["Ga", 0.6598, 0.0799, 0.637], ["O", 0.3606, 0.1, 0.3857], ["O", 0.1298, 0.2636, 0.7078], ["O", 0.072, 0.0113, 0.6982], ["O", 0.3296, 0.5974, 0.4746], ["Ga", 0.5103, 0.2643, 0.194], ["O", 0.2352, 0.2804, 0.5101], ["O", 0.7789, 0.9943, 0.5783], ["Ga", 0.1007, 0.0017, 0.9203], ["O", 0.341, 0.93, 0.2228], ["O", 0.2032, 0.0526, 0.0533], ["O", 0.8066, 0.1504, 0.3312], ["N", 0.4286, 0.3624, 0.312], ["Ga", 0.3066, 0.2564, 0.3723], ["O", 0.399, 0.8022, 0.0232], ["O", 0.8202, 0.0583, 0.8189], ["N", 0.4225, 0.8535, 0.787], ["Ga", 0.1806, 0.94, 0.1999], ["O", 0.4497, 0.862, 0.5286], ["O", 0.2757, 0.2437, 0.9011], ["Ga", 0.1869, 0.5598, 0.7934], ["O", 0.6245, 0.4214, 0.8175], ["Sc", 0.7617, 0.8806, 0.8477], ["O", 0.9739, 0.7712, 0.1902], ["Ga", 0.1119, 0.8833, 0.4695], ["O", 0.594, 0.0322, 0.7673], ["Sc", 0.0686, 0.8258, 0.7211], ["Ga", 0.0758, 0.161, 0.0962], ["N", 0.2077, 0.8271, 0.5952], ["O", 0.2479, 0.6277, 0.9246], ["N", 0.5824, 0.1154, 0.2492], ["N", 0.3281, 0.0611, 0.6579]]}, "run_times": ["r²SCAN and HSE06 on the channel's crystal in our DFT code (4 atoms): 11 s on 16 vCPUs (Intel Xeon).", "melt, quench and vibrations of the glass with PET-MAD, 6 runs (123 atoms): 2,432 to 2,554 s each on 4 vCPUs (AMD EPYC).", "r²SCAN relaxation of the glass in our DFT code, 6 runs (123 atoms): 121 to 533 s each on 16 vCPUs (AMD EPYC, Intel Xeon).", "levels of the glass in our DFT code, once with HSE06 and twice with dielectric-dependent PBE0, 6 runs (123 atoms): 465 to 998 s each on 16 vCPUs (AMD EPYC, Intel Xeon).", "melt and quench of the insulator on the channel with PET-MAD, 10 runs (306 atoms): 738 to 1,969 s each on 16 vCPUs (AMD EPYC, Intel Xeon).", "r²SCAN relaxation of the stack in our DFT code, 10 runs (396 atoms): 461 to 1,216 s each on 16 vCPUs (AMD EPYC, Intel Xeon)."]}